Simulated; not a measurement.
{"formula": "Cs2SnI5Cl", "space_group": "I4mm", "property": "effective masses", "method": {"name": "r²SCAN+rVV10 without spin–orbit coupling or phonons, as the bare bands' conductivity masses, averaged over each edge's carriers at 300 K", "program": "The DFT code and BoltzTraP2 26.3.1"}, "notes": ["A carrier's mass is the harmonic mean over directions.", "The distance to the next band is the least at one k-point, among the states within 0.1 eV of the edge.", "Spin–orbit coupling on its heavy atoms can change the masses markedly."], "caution": "Some of these results are doubtful; see the notes after them.", "structure": {"cell": {"a": 8.158, "c": 11.337}, "sites": [["Cs", "4b", 0, 0.5, 0], ["Sn", "2a", 0, 0, 0.2473], ["I", "2a", 0, 0, 0.5006], ["I", "8c", 0.2484, 0.2484, 0.2487], ["Cl", "2a", 0, 0, 0.0289]], "relaxed_in": "r²SCAN+rVV10", "starting_structure": "a calculated one from the Alexandria database"}, "values": {"electron_mass_mₑ": 0.27, "electron_masses_by_direction_mₑ": {"in the ab plane": 0.25, "along c": 0.29}, "electron_density_of_states_mass_mₑ": 0.25, "effective_density_of_conduction_states_at_300_K_per_cm3": 3.1e+18, "conduction_bottom_at": "Γ", "distance_to_the_next_conduction_band_eV": 3.9, "hole_mass_mₑ": 1.0, "hole_masses_by_direction_mₑ": {"in the ab plane": 0.69, "along c": 21}, "hole_density_of_states_mass_mₑ": 2.0, "effective_density_of_valence_states_at_300_K_per_cm3": 7.1e+19, "valence_top_at": "Γ", "distance_to_the_next_valence_band_eV": 0.03}, "ground_state": {"method": "r²SCAN+rVV10", "program": "dft", "energy_above_hull_meV_per_atom": 16, "magnetic_order": "none"}, "notes_on_the_results": {"notes": ["The gap of these bands, 0.48 eV, is well under HSE06's with spin–orbit coupling, 0.86, so a light band's mass is probably too light.", "The remaining notes are on the crystal's structure and ground state.", "In r²SCAN+rVV10, a gap as narrow as this crystal's is often half the real one, or less."], "on_the_method": {"known_error": "These bands' gap is far from HSE06's, which our tests don't cover, and a light band's mass can then be off by a factor of two or more."}}, "run_times": {"this_property": ["r²SCAN+rVV10 single point with band energies (9 atoms, 75 k-points, bands at 18 k-points): 28 s on 4 vCPUs (Intel Xeon).", "r²SCAN+rVV10 single point with band energies, 5 runs (9 atoms, 75 k-points): from 11 s (bands at 36 k-points) to 45 s (bands at 320 k-points) on 16 vCPUs, summing to 2.5 min.", "BoltzTraP2, band interpolation and Boltzmann transport (9 atoms, 5 bands, 384 irreducible k-points): 7 s on 4 vCPUs (AMD EPYC).", "Together these used 42 vCPU-minutes."]}}